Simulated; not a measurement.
{"formula": "PdInTe4", "space_group": "C2/m", "property": "optical response and colour of a metal", "method": {"name": "r²SCAN+rVV10", "program": "dft", "known_error": "In our tests on 21 metals, its reflectance near 633 nm missed the measured one by 4 percentage points in the median, but by 19 to 28 in copper, TiN and AuAl₂, and in an earlier test by 38 in VN."}, "notes": ["The spectrum is that of independent particles, without local fields or spin–orbit coupling. The free electrons' damping isn't calculated, but taken as 0.1 eV. The transitions between bands are smeared by 0.1 eV, and their lifetimes, which would smooth peaks and dips, are left out.", "A reflectance is a flat surface's at normal incidence, and the colour is that of its mirror reflection in daylight. They and ε are means over polarisations. The film is free-standing and has that mean ε, and the sunlight is AM1.5G. The sphere is far smaller than the wavelength, and a value for a range is a mean over photon energy. The dip is the lowest clear local minimum from 390 to 750 nm, and its place is only rough.", "Local fields would change ε most for light polarised perpendicular to its layers.", "The lowest plasmon is taken as the first energy at which ε₁ rises through zero with an ε₂ under 2, or under 5 if that zero is sharp. The strongest peak of energy loss can lie far higher. Over 8 eV ε₁ often grazes zero, so the plasmon can be many eV wide, and another zero could have counted. Its energy hasn't been tested against measurement."], "structure": {"cell": {"a": 12.838, "b": 4.161, "c": 7.293, "beta": 122.68}, "sites": [["Pd", "2a", 0, 0, 0], ["In", "2d", 0, 0.5, 0.5], ["Te", "4i", 0.1415, 0, 0.8241], ["Te", "4i", 0.3649, 0, 0.7277]], "relaxed_in": "r²SCAN+rVV10", "starting_structure": "a calculated one from the Alexandria database"}, "values": {"unscreened_plasma_energy_of_free_electrons_eV": 4.5, "least_unscreened_plasma_energy_over_polarisations_eV": 4.25, "polarisation_of_plasmon_and_onset": "in the direction in which the crystal conducts best", "lowest_plasmon_eV": 16.46, "interband_onset_eV": null, "reflectance_percent": {"450 nm": 59, "550 nm": 64, "633 nm": 67, "650 nm": 68}, "permittivity_at_633_nm": {"ε1": -12, "ε2": 19}, "dip_in_reflectance": {"wavelength_nm": 480, "reflectance_percent": 57}, "interband_ε2": {"0.5 eV": 58, "0.75 eV": 56, "1 eV": 51, "1.25 eV": 40, "1.5 eV": 34, "2 eV": 18, "3 eV": 11, "5 eV": 5.1}, "plasmonic_quality_−ε1/ε2_at_633_nm": 0.64, "colour_CIELAB": {"L*": 84, "a*": 2, "b*": 4, "C*": 5}, "sunlight_absorbed_by_an_opaque_piece_percent": 33, "daylight_through_a_10_nm_film_percent": 26, "width_of_hyperbolic_range_eV": 0.0, "absorption_of_a_small_sphere_in_water_um2_per_um3": {"400 to 700 nm": 17, "700 to 1350 nm": 3.8}, "mean_interband_ε2_from_800_to_2500_nm": 47}, "ground_state": {"method": "r²SCAN+rVV10", "program": "dft", "energy_above_hull_meV_per_atom": 76, "magnetic_order": "none"}, "notes_on_the_results": {"notes": ["The free electrons' plasma energy is 4.50 eV (4.9 perpendicular to the bc plane, 4.3 along b and 4.2 along c). The plasmon is given for light polarised in the direction in which the crystal conducts best. That polarisation's ε₁ first rises through zero at 7.03 eV, but with an ε₂ of 3.8 that is too damped to count as a plasmon. With such a loss a zero counts only if its width is under a fifth of its energy, and this one's width is more than that energy. The lowest zero that is sharp, or has little loss, is the plasmon at 16.46 eV.", "For light polarised in the direction in which the crystal conducts best, the ε₂ of the transitions between bands is already over 1 at 0.3 eV, the lowest energy that is looked at, so no onset is given. A clear window, in which it stays under 1 just above the plasmon, is looked for only where the plasmon lies under 5 eV.", "At 633 nm, by axis, ε is −19 + 21i at 3° from a, −9.6 + 22i nearly perpendicular to the ab plane and −8.3 + 15i along b. Depending on the polarisation, the reflectance runs from 62 to 74%, a contrast of 12 points.", "The absorption of a small sphere of it in water has no strong, clear peak between 0.5 and 5 eV, but rises to 84 μm² per μm³ by 5 eV. The sphere's plasmon needs ε₁ near −3.5 and a small ε₂.", "From 4.85 eV to 6.71 eV, ε₁ is negative for one polarisation and positive for another, and that is the widest of several such stretches. But to count as hyperbolic it has to be larger in size than ε₂ in both, and no such range is 0.05 eV wide. Within that stretch it comes nearest at 6.16 eV, where ε is −0.92 + 4.1i at 54° from c and 0.93 + 5.6i along b."]}, "run_times": {"this_property": ["r²SCAN+rVV10 single point with independent-particle optics (6 atoms, 384 k-points, 96-point k-mesh for the optics, 100 bands, k·p interpolation between the k-points): 57 s on 4 vCPUs (AMD EPYC)."]}}